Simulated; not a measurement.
{"formula": "CsKU2O7", "space_group": "P4/mmm", "property": "electric field gradients and quadrupole couplings", "method": {"name": "r²SCAN", "program": "dft", "known_error": "In our tests on 74 crystals, 83 quadrupole couplings of various elements lay typically 10% from the measured ones, and within 25% four times in five, though small ones can be far off."}, "notes": ["The gradients are for atoms at rest. Vzz is the tensor's principal value of largest size. A coupling is the size of eQVzz/h, for the isotope's tabulated quadrupole moment Q (Stone, IAEA, INDC(NDS)-0833, 2021). A site's number counts its element's sites in the structure's order. The gradients are calculated with harder PAW data than usual, which can change the gradients at elements other than U by about a tenth.", "Spin–orbit coupling is left out, which can move the gradients at and beside U. In our tests it moved some heavy elements' by next to nothing, and Bi's in Bi₂Se₃ by over half.", "The remaining notes are on the crystal's structure and ground state.", "Where empty 5f levels set the gap, that in r²SCAN can be far narrower than a hybrid functional's, and we haven't tested it against measurement.", "With spin–orbit coupling a gap in r²SCAN is usually too narrow, so it needn't be nearer the real one than the gap without."], "values": {"sites": {"Cs": {"Vzz_1e21_V_per_m2": 3.12, "asymmetry": 0.0, "isotope": "133Cs", "quadrupole_coupling_size_MHz": 0.258, "highest_NQR_line_MHz": 0.055}, "K": {"Vzz_1e21_V_per_m2": -0.55, "asymmetry": 0.0, "isotope": "39K", "quadrupole_coupling_size_MHz": 0.806, "highest_NQR_line_MHz": 0.403}, "U": {"Vzz_1e21_V_per_m2": 30.8, "asymmetry": 0.0, "Vzz_axis": "along c (towards a neighbouring O)"}, "O1": {"Vzz_1e21_V_per_m2": 4.37, "asymmetry": 0.0, "isotope": "17O", "quadrupole_coupling_size_MHz": 2.7, "highest_NQR_line_MHz": 0.811}, "O2": {"Vzz_1e21_V_per_m2": 0.74, "asymmetry": 0.0, "isotope": "17O", "quadrupole_coupling_size_MHz": 0.456, "highest_NQR_line_MHz": 0.137}, "O3": {"Vzz_1e21_V_per_m2": 2.3, "asymmetry": 0.48, "isotope": "17O", "quadrupole_coupling_size_MHz": 1.42, "highest_NQR_line_MHz": 0.41}}}, "structure": {"cell": {"a": 4.259, "c": 10.942}, "sites": [["Cs", "1a", 0, 0, 0], ["K", "1b", 0, 0, 0.5], ["U", "2h", 0.5, 0.5, 0.3056], ["O", "1d", 0.5, 0.5, 0.5], ["O", "2h", 0.5, 0.5, 0.1343], ["O", "4i", 0, 0.5, 0.3174]], "relaxed_in": "r²SCAN", "starting_structure": "a calculated one from the Alexandria database"}, "ground_state": {"method": "r²SCAN", "program": "dft", "energy_above_hull_meV_per_atom": 34, "magnetic_order": "none"}, "run_times": {"this_property": ["r²SCAN single point with electric field gradients (11 atoms, 196 k-points, 800 eV cutoff): 86 s on 4 vCPUs (Intel Xeon)."]}}